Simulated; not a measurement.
{"formula": "Ba2PdPH", "space_group": "P2_1/m", "property": "orbital make-up of the electronic states", "method": {"name": "r²SCAN+rVV10, with Löwdin's projections of the states", "program": "our DFT code", "known_error": "In our tests on 61 crystals, our DFT code and VASP agreed within 0.05 eV on a centre and 1 point on a share nine times in ten, but another choice of orbitals often changes a share by 10 to 60% of itself, and typically moves a centre by 0.1 eV, or by 0.3 for an early metal's d and 0.7 for a metal's p."}, "notes": ["Our DFT code projects the states on free atoms' orbitals, made orthogonal by Löwdin's method, and our own script averages over energy, so counts and shares are approximate.", "A shell's centre is the mean energy of the middle 80% of its filled states, over all its element's atoms, and its marks are the means around their 10% and 90% points. Its count includes its share of the bonds, so a formally empty shell has one too.", "Energies are from the valence-band top, and states are counted down to −12 eV, or −17 for Ba 5p and P 3p. A shell may have gaps between its marks, so its centre is a mean and needn't be a level. Weight in a distant band can pull a mark far out, and the centre too.", "The shares of the highest filled and the lowest empty state are means over any states that are degenerate with them. Those within 0.3 eV can differ, since a flatter band nearby can outweigh that state.", "The rest of the states lies in shells that aren't named, such as most elements' outer s, or in no orbital, as between the atoms. Most metals' empty p shells aren't projected on, so their neighbours' counts and shares take in part of that weight.", "The empty d shell of Ba is projected on for the shares, and not for the counts.", "The d shell of Ba is wide enough to take in part of the neighbours' states, so its weight in the filled states can be too high.", "These states are calculated without spin–orbit coupling, which would split Ba 5p."], "caution": "The crystal's structure or ground state is in some doubt; see the notes after the results.", "values": {"filled_shells": {"Ba 5p": {"electrons_per_atom": 6.0, "centre_eV": -13.9, "lower_mark_eV": -14.3, "upper_mark_eV": -13.4}, "Pd 4d": {"electrons_per_atom": 9.5, "centre_eV": -2.99, "lower_mark_eV": -4.4, "upper_mark_eV": -1.4}, "P 3p": {"electrons_per_atom": 4.7, "centre_eV": -2.16, "lower_mark_eV": -3.9, "upper_mark_eV": -0.8}, "H 1s": {"electrons_per_atom": 1.4, "centre_eV": -4.73, "lower_mark_eV": -5.6, "upper_mark_eV": -1.2}}, "shares_within_0.3_eV_of_the_valence_band_top_percent": {"P 3p": 49, "Pd 4d": 27, "Ba 5d": 16, "H 1s": 1, "the rest": 7}, "shares_within_0.3_eV_of_the_conduction_band_bottom_percent": {"Ba 5d": 79, "P 3p": 6, "Pd 4d": 4, "the rest": 11}, "shares_of_the_highest_filled_state_percent": {"P 3p": 56, "Pd 4d": 27, "Ba 5d": 11, "the rest": 6}, "shares_of_the_lowest_empty_state_percent": {"Ba 5d": 78, "P 3p": 5, "Pd 4d": 2, "H 1s": 1, "the rest": 14}}, "structure": {"cell": {"a": 6.776, "b": 4.454, "c": 8.716, "beta": 108.14}, "sites": [["Ba", "2e", 0.223, 0.25, 0.4169], ["Ba", "2e", 0.2485, 0.25, 0.9519], ["Pd", "2e", 0.5594, 0.25, 0.7611], ["P", "2e", 0.6444, 0.25, 0.291], ["H", "2e", 0.8305, 0.25, 0.8381]], "relaxed_in": "r²SCAN+rVV10", "starting_structure": "a calculated one from the Alexandria database"}, "ground_state": {"method": "r²SCAN+rVV10", "program": "our DFT code", "energy_above_hull_meV_per_atom": 33, "magnetic_order": "none"}, "notes_on_the_results": {"notes": ["The highest energy at which Ba 5p holds most of the states is −13.60 eV, and the next band begins 3.60 eV above that.", "The remaining notes are on the crystal's structure and ground state.", "In r²SCAN+rVV10, a gap as narrow as this crystal's is often half the real one, or less."]}, "run_times": {"this_property": ["Our DFT code, r²SCAN+rVV10 single point with density of states, 2 runs (10 atoms, 140 k-points, 819-point k-mesh for the density of states): 33 to 41 s each on 16 vCPUs (Intel Xeon).", "Of these, the runs added for the analysis of the shells (methods run: r²SCAN+rVV10) used 8.8 vCPU-minutes.", "Of these, the runs added for the analysis of the band edges (methods run: r²SCAN+rVV10) used 11 vCPU-minutes.", "A calculation may also rest on runs that weren't added for it."]}}